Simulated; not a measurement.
{"step": "RuCl2(CO)3* + H* → RuCl(CO)3* + HCl*", "covered_by": "H*, 14 in the cell, or 13.0 a nm²", "face": "RuAl(100)", "about": "Part of a network of reactions for the thermal atomic layer deposition of RuAl on itself. The slab was cut from the crystal at rev-vdW-DF2's lattice (a = 2.993 Å), and is 8.8 Å thick, with its lowest 57% of atoms held and Al outermost. In rev-vdW-DF2 it had the lowest surface energy of 8 endings of 5 low-index faces that aren't polar, each in its smallest cell, at chemical potentials midway between those of the film's equilibria with its two neighbouring solids. In rev-vdW-DF2's tests of this slab with Cl, CO and an adatom, a finer k-mesh than the energies' moved an energy of adsorption by up to 0.02 eV (0.9%), a wider cell (where the site was the same) by 0.02 eV (0.9%), and more held layers by 0.02 eV (1.2%), where the percentages are of those energies' mean size.", "method": "Plane-wave PAW DFT in our DFT code. rev-vdW-DF2 made the structures and vibrations, from starts that learned potentials proposed, and r²SCAN+rVV10, optB88-vdW and RPBE are single points on those structures. optB88-vdW is close kin to rev-vdW-DF2, so their agreement shows little. RPBE has no dispersion, so it binds large fragments too weakly, to the slab and to each other. A star marks what is adsorbed. Energies are electronic, with no zero-point energy unless they say so. PET-MAD ran with D3 dispersion. The slab is Al48Ru36, with its lowest 48 atoms held, in a cell of 1.07 nm² by 27.5 Å, with a dipole correction. Its k-mesh is 2×2 shifted for structures and 3×3 for energies, which are extrapolated from a Gaussian smearing of 0.2 eV. Each energy had a search for lower electronic states. rev-vdW-DF2's also tested for a magnet, and the other methods have spin only where it found one. In a bond or a structure the slab's atoms are marked (s) and the layer's (l), and z is from the slab's highest atom under the layer alone. Atoms count as bonded within 1.22 times the sum of their covalent radii plus 0.1 Å, and hollows of different stacking aren't told apart. Wavenumbers are with the slab held still, so by the reduced mass the stretch of a bond to one of its atoms is too low, by up to about half where that atom is much the lighter. The layer is held still too, so the stretch of a heavy atom's bond to one of its light atoms can be several times too low. The layer's copies are spectators, and whatever the equation names is added to them. Every structure has that same count, which stay whole on the slab but are arranged anew, and its energy is taken against the layer alone, as its own search arranged it, which needn't be the lowest way. What is added can squeeze the spectators into the rest of a small cell, which can cost more than on a wide face at this coverage. Only a metal atom that is added, bare or in a complex, may bond to spectators, and not if one of its ligands is their like. Any other bond to one counts as another species, and so as another step. Whether such a layer would form, or last at a process's temperature, isn't tested here. Each reactant and product is at its lowest found, in a cell of its own with the whole layer. But RuCl2(CO)3* was sought by landing the free molecule, so a lower form may lie behind a barrier. A path may pass through such a form, and the values still count from the given one.", "the_layer_alone_in_rev-vdW-DF2": {"copies_by_their_bonds": {"H to 1 Ru": 8, "H to 1 Al": 6}}, "search": "The learned potential PET-MAD began 36 scans and 80 guesses with the bonds half made, tried tops in 144 further arrangements of the spectators, and refined the lowest. DFT tried 1 of its lowest paths, and a lower one may exist. Moves between sites, of the spectators too, are taken to be faster than the step.", "known_errors": ["Against 15 barriers of small molecules on Ru, Rh, Ir and NiAl, derived from measurements (three are those of functionals that match molecular beams, one of them RPBE), the mean absolute error was 0.41 eV (46% of the mean size) in rev-vdW-DF2, 0.50 (55%) in r²SCAN+rVV10, 0.35 (39%) in optB88-vdW and 0.16 (18%) in RPBE. On average rev-vdW-DF2 put the 7 from the gas 0.56 eV (77%) too low, the 5 splittings on the surface 0.29 eV (31%) too low and the 3 recombinations 0.28 eV (22%) too high. In rev-vdW-DF2, 29 differences between them of over 0.2 eV (0.87 on average) were 58% off, and 86% had the right sign. So rev-vdW-DF2 missed our pass mark (0.2 eV and 25%, with differences under 50% off and 85% right in sign). RPBE met it. Trends between faces are barely tested. No measured case had a halogen, a precursor or a large ligand, or was on Mo or a silicide.", "In all 26 whole reactions that were checked against tabulated enthalpies (of metal halides, carbonyls and RuO₄), all four methods put the way from the gaseous precursor to the film too far uphill, by a mean 1.6 to 1.9 eV a molecule (47% to 57% of the mean size). Their spread doesn't show this error, and how it's shared among the steps is unknown.", "That check is of clean faces. Among spectators only two values were checked, water's binding among O on Ru and CO's barrier to burning among O on Rh (with 0.44 of a layer, against the measured 0.5), and the mean absolute error was 0.18 eV (20% of the mean size) in rev-vdW-DF2, 0.33 (37%) in r²SCAN+rVV10, 0.18 (21%) in optB88-vdW and 0.27 (30%) in RPBE. These are too few for a pass.", "A lower arrangement may exist. A fragment that is no step's reactant has seldom had such a start.", "Of 161 random states and tops on covered faces, a search twice as long from another seed found one lower by over 0.1 eV for 29 (18%), by 1.12 eV at most, and only a higher one for 25. It found one for 1 of the 2 that had none.", "In 14 random cases with no spin in the narrower cells, VASP's r²SCAN+rVV10 gave the saddles' heights over their two ends within 0.008 eV of this program's on average (1.0% of their mean size), and 0.04 eV at worst."], "outcome": "On the lowest proposed path DFT couldn't converge this step's saddle, so the barrier is only an estimate, which may be too high or too low. The top is no stationary point: DFT relaxed it with its reacting coordinates held where PET-MAD's path was highest, and with springs on any other bond within the adsorbate that was about to part. ", "in_rev-vdW-DF2": {"apart": {"RuCl2(CO)3*": "Ru to 1 Al; O to 1 Al (×2); Cl to 1 Al (×2)", "H*": "H to 1 Ru"}, "at_the_top": {"bonds_to_the_slab_Å": {"Ru1–Al(s)": [2.6], "O5–Al(s)": [1.93], "O7–Al(s)": [1.97], "Cl8–Al(s)": [2.31], "Cl9–Al(s)": [2.26]}, "own_bonds_Å": {"Ru1–C2": 2.01, "C2–O3": 1.15, "Ru1–C4": 1.81, "C4–O5": 1.22, "Ru1–C6": 1.82, "C6–O7": 1.21, "Ru1–Cl9": 2.6, "Cl8–H10": 1.51}, "bader_charge_e": -2.23, "bader_charges_e": {"Ru1": 0.32, "C2": 0.94, "O3": -1.08, "C4": 0.57, "O5": -1.3, "C6": 0.74, "O7": -1.3, "Cl8": -0.49, "Cl9": -0.71}, "work_function_eV": {"the_layer_alone": 5.17, "with_it": 5.56}, "wavenumbers_cm-1": "734i 23 46 70 77 93 114 123 147 170 179 191 235 247 259 272 312 342 364 374 406 481 533 545 565 599 1032 1594 1665 2028", "to_the_nearest_spectators_Å": ["O7–H(l) 2.59", "Cl8–H(l) 2.61", "O7–H(l) 2.64"]}}, "notes": ["The clean face's top is no saddle."], "doubts": ["Some of these results are doubtful; see the notes after them."], "notes_on_the_results": {"doubts": ["On PET-MAD 17 of 56 starts of RuCl2(CO)3* broke up, so it may split where it reaches the slab, as most of those starts put it in a ready hole in the layer. Its state is only the lowest that stayed whole."]}, "run_times": ["a search for a fragment's layers with the learned potential PET-MAD (109 atoms): 948 s on 16 vCPUs (AMD EPYC).", "anneals by molecular dynamics, and relaxations with a learned potential, and not DFT (98 atoms): 107 s on one shared H100.", "relaxations with a learned potential, and not DFT (98 atoms): 1 s on one shared H100.", "rev-vdW-DF2 relaxation of a slab in our DFT code, 5 runs (98 atoms): 33 to 57 s each on 16 vCPUs (AMD EPYC).", "rev-vdW-DF2 single point on a slab in our DFT code, with a search for lower electronic states, 4 runs (98 to 108 atoms): 29 to 323 s each on 16 vCPUs (AMD EPYC, Intel Xeon).", "a search for a fragment's poses with the learned potential PET-MAD (93 atoms): 1,838 s on 16 vCPUs (Intel Xeon).", "a search for a step's saddles with the learned potential PET-MAD, 2 runs (94 to 108 atoms): 3,269 to 3,775 s each on 16 vCPUs (AMD EPYC, Intel Xeon).", "a search for a fragment's poses among spectators with the learned potential PET-MAD (107 atoms): 962 s on 16 vCPUs (AMD EPYC).", "rev-vdW-DF2 search for a saddle and its ends in our DFT code, with the learned potential PET-MAD choosing the steps (108 atoms): 3,298 s on 16 vCPUs (AMD EPYC).", "r²SCAN+rVV10 single point on a slab in our DFT code, with a search for lower electronic states, 2 runs (98 to 108 atoms): 352 to 492 s each on 16 vCPUs (Intel Xeon).", "optB88-vdW single point on a slab in our DFT code, with a search for lower electronic states, 2 runs (98 to 108 atoms): 54 to 57 s each on 16 vCPUs (AMD EPYC, Intel Xeon).", "RPBE single point on a slab in our DFT code, with a search for lower electronic states, 2 runs (98 to 108 atoms): 34 to 36 s each on 16 vCPUs (AMD EPYC).", "rev-vdW-DF2 force constants of an adsorbate by finite differences in our DFT code, 2 runs (108 atoms): 464 to 469 s each on 16 vCPUs (AMD EPYC)."]}